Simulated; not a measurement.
{"formula": "Hg2AsBr", "space_group": "Pmma", "property": "Bader charges", "method": {"name": "r²SCAN+rVV10, with Bader's analysis of the density", "program": "our DFT code", "known_error": "In our tests on over 100 crystals, our DFT code's and VASP's mean charges of an element differed by 0.01 e in the median, and by about 0.3 e at most, in perchlorates, where our DFT code's match a calculation with all the electrons."}, "notes": ["A Bader charge is not an oxidation state: in a salt it's usually smaller, and in an alloy it also counts how the atoms share the space.", "Our own script averages the atoms' charges, and gives any maximum of the density on a bond between two like atoms of a non-metal or metalloid to those atoms.", "The values leave out spin–orbit coupling.", "The remaining notes are on the crystal's structure and ground state.", "Without spin–orbit coupling, a narrow gap in r²SCAN+rVV10 of a compound of Sb, Te, Hg or Tl can be too wide as well as too narrow."], "values": {"mean_charges_e": {"Hg": 0.31, "As": -0.07, "Br": -0.56}, "mean_basin_volumes_Å3": {"Hg": 28.1, "As": 27.0, "Br": 36.1}}, "structure": {"cell": {"a": 7.231, "b": 4.727, "c": 6.988}, "sites": [["Hg", "2a", 0, 0, 0], ["Hg", "2f", 0.25, 0.5, 0.3814], ["As", "2e", 0.25, 0, 0.2486], ["Br", "2f", 0.25, 0.5, 0.7755]], "relaxed_in": "r²SCAN+rVV10", "starting_structure": "a calculated one from the Alexandria database"}, "ground_state": {"method": "r²SCAN+rVV10", "program": "our DFT code", "energy_above_hull_meV_per_atom": 26, "magnetic_order": "none"}, "run_times": {"this_property": ["Our DFT code, r²SCAN+rVV10 single point with Bader charges (8 atoms, 160 k-points): 32 s on 4 vCPUs (Intel Xeon)."]}}